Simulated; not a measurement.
{"material": "amorphous SiO₂/largely crystalline HfO₂ with an oxide layer of 50% La and 50% Lu, at 10.9×10¹⁴ cations/cm²", "family": "thinner and thicker dipole layers between amorphous silica and largely crystalline hafnia", "design": {"dopant": "La", "codopant": "Lu", "share": 50, "cations": 12}, "added_cations_1e14_per_cm2": {"La": 5.44, "Lu": 5.44}, "method": "Learned potentials made this structure. NEP89 quenched the two films, and PET-MAD relaxed them, and then, with every mass set to 25 u, melted the middle of the stack at 5000 K, held it at 3200 K for 4.5 ps, cooled it to 1400 K in 9 ps and then to 100 K, and relaxed it. r²SCAN at 500 eV (PAW, Γ point, dipole correction) then relaxed it for up to 12 steps, towards 0.12 eV/Å. Atoms tagged 0 stayed where the potentials put them, and those tagged 2 moved as one body. The undoped stacks' and crystalline oxides' values were calculated beforehand in the DFT code, with the same PAW files. A threshold shift is the vacuum step of a blank, which is the same stack with a layer of HfO₂, less this stack's. The blank's layer has as many cations as this one. What HSE06 adds to the blank is taken from a blank with eight. No cell was tested for whether bonds still join the silica to the hafnia.", "check_against_measurements": "At this dose the method failed its check. With La, Al and Y, mean shifts from the blank were 0.37 V off, where predicting no shift gives 0.29, though the three came out in the measured order. From the stack with no layer, which wasn't the check's zero, they were 0.20 V off. The measured values were interpolated or scaled from other doses, and the other elements and quantities are unchecked at this one. Measured with La alone, in other stacks: −55 mV for each 10¹⁴/cm² (Suarez-Segovia et al., IEEE Electron Device Letters), and −0.35 V from a cap of unknown dose (Sato et al., VLSI Symposium 2008). No measured shift was compared for Lu.", "limits": "There is no silicon channel, gate metal or fixed charge, and the layer was put at the interface by hand. The potentials have no explicit long-range electrostatics. PET-MAD's energies favour large dipoles more than r²SCAN's do, so it probably exaggerates differences between layers. The slab's free faces can set its gap. The melt's height is fixed by an assumed volume for each oxide, which the added thickness mostly repeats.", "note": "This is one small glass. Its step scatters from glass to glass by 0.6 to 1.2 V, depending on the layer, so only the mean of many is a prediction. A state's shares are as the DFT code divides it among the atoms, and another division would give other shares.", "zero_of_the_shifts": "The blank only adds HfO₂ to HfO₂, which should shift nothing, yet its vacuum step lies 0.41 ± 0.05 V from that of the stack with no layer, for an unknown cause. So the zero of these shifts is unsure by about that much, and those from the blank were mostly more negative than the measured ones.", "threshold_shift_of_all_cells_V": {"mean": -0.626, "standard_error": 0.07, "cells": 127, "mean_from_the_stack_with_no_layer": -0.213}, "r2SCAN": {"vacuum_step_hafnia_less_silica_eV": -1.457, "slab_gap_eV": 4.329, "highest_filled_state_shares": {"Si": 0.0, "O": 0.92, "Hf": 0.03, "Lu": 0.03, "La": 0.02}, "lowest_empty_state_shares": {"Si": 0.0, "O": 0.39, "Hf": 0.6, "Lu": 0.0, "La": 0.0}, "threshold_shift_V": 0.004, "largest_force_left_eV_per_angstrom": 0.184, "dopants": {"La": {"effective_coordination_number": 5.34, "oxygen_bond_angstrom": 2.429, "share_of_its_oxygens_on_Si": 0.36, "share_of_its_oxygens_on_Hf": 0.46}, "Lu": {"effective_coordination_number": 5.64, "oxygen_bond_angstrom": 2.211, "share_of_its_oxygens_on_Si": 0.5, "share_of_its_oxygens_on_Hf": 0.38}}, "Si_O_Si_bridges": 41, "oxygens_on_one_Si": 15, "O_O_bonds": 0}, "structure_from_the_learned_potentials": {"cell_angstrom": [10.5, 10.5, 31.0], "elements": "Si O O O O Si O Si O O O O O O O O Si O O O O Si Si O Si Si Si Si O O O O O O O O O Si O O O Si Si O O O Si O Si Si Si Si O O Si O O O O O O O Si Si O O Si Si O Si O O O O O O O Hf O O O O O O Hf Hf Hf Hf Hf Hf Hf O O Hf Hf Hf Hf Hf Hf Hf Hf Hf Hf O O O O O Hf O O O Hf O O Hf O O O O O O O O O O O O O Hf O O Hf O O O O O Hf O O O O O Lu O O O La O Lu O O Lu La Lu O O O O O La O O O La La Lu La O O O Lu O", "tags": "000001100110010111111111100010001000000110111110011101001001010011111110221112121112121112222121111112212212211121221112221222122211222211122112111111111111111111111111111111", "positions_angstrom": [[9.438, 1.567, 7.457], [3.667, 6.087, 7.616], [10.252, 8.343, 5.836], [7.912, 2.169, 7.61], [0.241, 3.894, 8.738], [9.99, 10.303, 15.12], [6.532, 4.672, 11.063], [0.986, 3.529, 7.365], [6.335, 0.138, 7.371], [5.77, 7.337, 11.809], [6.427, 9.99, 11.059], [3.45, 8.221, 9.14], [4.907, 9.695, 5.48], [0.632, 1.208, 11.409], [9.073, 8.654, 8.336], [10.443, 4.841, 13.927], [9.412, 5.113, 12.647], [8.871, 0.232, 10.524], [9.916, 4.633, 11.188], [3.738, 7.835, 16.012], [3.463, 0.011, 15.778], [6.911, 8.53, 11.676], [4.322, 7.046, 14.652], [4.646, 8.576, 13.986], [0.033, 5.169, 9.746], [6.342, 1.71, 7.727], [2.511, 9.424, 8.55], [1.383, 8.343, 6.04], [9.827, 8.672, 15.017], [2.467, 2.821, 7.487], [5.47, 8.047, 7.42], [5.261, 2.635, 6.91], [4.068, 5.354, 11.677], [9.355, 0.16, 6.676], [1.267, 4.969, 6.691], [10.402, 2.577, 6.601], [9.43, 6.233, 9.076], [3.481, 10.419, 5.891], [10.253, 1.352, 8.851], [1.55, 10.17, 9.66], [5.337, 6.385, 9.508], [2.72, 5.62, 6.37], [6.863, 3.519, 12.168], [5.724, 3.5, 13.321], [6.36, 1.534, 9.389], [5.796, 9.593, 16.303], [0.795, 1.474, 12.988], [7.583, 8.795, 6.091], [6.082, 9.27, 6.556], [7.265, 0.818, 10.583], [4.421, 9.295, 15.474], [9.247, 7.755, 9.655], [2.229, 6.995, 5.606], [10.432, 8.323, 10.632], [9.071, 9.065, 6.747], [2.196, 9.582, 5.321], [8.741, 3.401, 15.6], [1.453, 8.596, 7.646], [3.56, 4.339, 5.703], [7.897, 7.895, 10.541], [3.37, 10.364, 7.532], [1.138, 7.595, 13.274], [4.518, 7.212, 8.429], [3.714, 2.834, 6.39], [6.438, 4.017, 16.983], [8.96, 6.607, 12.825], [10.151, 3.469, 14.866], [5.452, 5.895, 11.048], [8.493, 0.401, 15.272], [0.049, 0.431, 10.114], [7.276, 2.046, 11.664], [3.457, 1.497, 5.46], [0.317, 9.825, 23.652], [3.821, 2.052, 23.86], [2.086, 8.591, 21.945], [2.004, 0.626, 21.627], [9.173, 0.473, 21.768], [7.32, 0.579, 25.241], [4.12, 0.891, 20.255], [7.316, 9.825, 23.654], [10.149, 2.38, 13.653], [2.136, 9.227, 18.428], [4.147, 3.689, 19.724], [5.568, 6.986, 25.672], [7.344, 4.713, 21.489], [3.819, 0.578, 25.24], [0.119, 9.678, 18.098], [7.441, 9.789, 21.61], [5.612, 7.356, 19.924], [2.068, 8.416, 24.137], [9.069, 3.17, 24.156], [9.067, 4.544, 25.626], [2.07, 1.729, 25.676], [1.822, 7.227, 19.042], [5.569, 8.416, 24.136], [0.384, 9.951, 21.496], [7.554, 0.683, 17.095], [5.631, 2.207, 19.888], [9.126, 7.238, 20.464], [3.966, 4.798, 21.439], [3.663, 9.794, 21.508], [7.318, 5.836, 25.251], [3.818, 5.836, 25.251], [8.375, 6.018, 15.985], [9.068, 6.985, 25.672], [5.567, 9.79, 25.604], [5.713, 6.297, 14.925], [2.066, 4.544, 25.625], [5.569, 3.168, 24.157], [3.401, 6.313, 20.19], [10.456, 3.472, 19.887], [5.543, 8.924, 22.034], [0.318, 5.835, 25.25], [2.088, 3.895, 21.823], [3.816, 4.576, 23.672], [0.319, 0.579, 25.24], [9.107, 8.521, 22.058], [8.551, 9.619, 17.687], [4.333, 8.883, 19.747], [0.317, 4.577, 23.67], [5.568, 4.544, 25.625], [7.319, 4.578, 23.67], [0.078, 8.617, 19.943], [0.319, 2.054, 23.861], [9.071, 9.788, 25.605], [2.067, 6.985, 25.67], [2.215, 6.023, 17.552], [3.818, 7.3, 23.855], [0.317, 7.299, 23.853], [9.069, 8.415, 24.137], [9.038, 5.884, 21.948], [9.005, 3.36, 22.023], [2.07, 3.168, 24.157], [9.069, 1.728, 25.678], [7.318, 7.299, 23.854], [7.32, 2.054, 23.862], [5.694, 5.97, 21.472], [5.554, 6.653, 18.165], [0.137, 4.622, 21.516], [5.571, 1.728, 25.679], [2.069, 9.791, 25.605], [0.429, 6.129, 20.162], [0.176, 0.612, 19.607], [3.814, 9.824, 23.652], [2.382, 1.927, 15.86], [8.116, 4.159, 13.014], [8.601, 1.947, 18.072], [0.318, 0.017, 13.664], [2.415, 7.193, 11.557], [0.482, 0.26, 16.319], [6.994, 4.532, 15.059], [7.29, 3.428, 19.903], [0.85, 3.456, 15.918], [9.818, 8.494, 12.705], [1.994, 2.207, 19.874], [8.948, 1.933, 20.255], [7.635, 8.836, 13.08], [3.189, 6.063, 14.083], [3.752, 3.524, 15.496], [0.214, 7.686, 17.576], [2.857, 1.688, 17.87], [8.493, 4.398, 17.901], [5.556, 3.396, 21.939], [7.811, 5.892, 19.738], [1.418, 5.876, 10.117], [0.914, 6.712, 15.572], [7.57, 8.012, 15.501], [3.632, 3.937, 13.485], [4.307, 4.864, 17.502], [5.816, 1.22, 18.116], [6.922, 0.912, 20.668], [2.227, 2.102, 13.425], [4.004, 10.397, 18.135], [7.393, 8.433, 20.104]]}, "structure_after_r2SCAN": {"cell_angstrom": [10.5, 10.5, 31.0], "elements": "Si O O O O Si O Si O O O O O O O O Si O O O O Si Si O Si Si Si Si O O O O O O O O O Si O O O Si Si O O O Si O Si Si Si Si O O Si O O O O O O O Si Si O O Si Si O Si O O O O O O O Hf O O O O O O Hf Hf Hf Hf Hf Hf Hf O O Hf Hf Hf Hf Hf Hf Hf Hf Hf Hf O O O O O Hf O O O Hf O O Hf O O O O O O O O O O O O O Hf O O Hf O O O O O Hf O O O O O Lu O O O La O Lu O O Lu La Lu O O O O O La O O O La La Lu La O O O Lu O", "tags": "000001100110010111111111100010001000000110111110011101001001010011111110221112121112121112222121111112212212211121221112221222122211222211122112111111111111111111111111111111", "positions_angstrom": [[9.438, 1.567, 7.457], [3.667, 6.087, 7.616], [10.252, 8.343, 5.836], [7.912, 2.169, 7.61], [0.241, 3.894, 8.738], [9.843, 10.317, 15.109], [6.405, 4.584, 10.941], [0.986, 3.529, 7.365], [6.335, 0.138, 7.371], [5.677, 7.257, 11.786], [6.282, 9.96, 11.108], [3.45, 8.221, 9.14], [4.907, 9.695, 5.48], [0.421, 0.958, 11.387], [9.073, 8.654, 8.336], [10.256, 4.884, 13.841], [9.365, 5.09, 12.449], [8.638, 0.284, 10.355], [9.859, 4.376, 11.088], [3.436, 7.836, 15.826], [3.227, 0.028, 15.537], [6.808, 8.478, 11.64], [4.15, 7.021, 14.548], [4.448, 8.53, 13.826], [-0.008, 5.134, 9.762], [6.342, 1.71, 7.727], [2.511, 9.424, 8.55], [1.383, 8.343, 6.04], [9.692, 8.681, 15.021], [2.467, 2.821, 7.487], [5.47, 8.047, 7.42], [5.261, 2.635, 6.91], [3.971, 5.311, 11.562], [9.355, 0.16, 6.676], [1.267, 4.969, 6.691], [10.402, 2.577, 6.601], [9.43, 6.233, 9.076], [3.481, 10.419, 5.891], [10.253, 1.352, 8.851], [1.588, 10.163, 9.635], [5.356, 6.362, 9.458], [2.72, 5.62, 6.37], [6.757, 3.512, 12.106], [5.616, 3.534, 13.267], [6.22, 1.547, 9.375], [5.485, 9.542, 16.214], [0.622, 1.448, 12.882], [7.583, 8.795, 6.091], [6.082, 9.27, 6.556], [7.109, 0.8, 10.562], [4.158, 9.283, 15.292], [9.144, 7.773, 9.655], [2.229, 6.995, 5.606], [10.197, 8.802, 10.531], [9.071, 9.065, 6.747], [2.196, 9.582, 5.321], [8.534, 3.338, 15.429], [1.453, 8.596, 7.646], [3.56, 4.339, 5.703], [7.729, 7.886, 10.423], [3.37, 10.364, 7.532], [1.12, 7.735, 13.282], [4.518, 7.212, 8.429], [3.714, 2.834, 6.39], [6.335, 3.993, 16.899], [9.23, 6.631, 12.233], [9.953, 3.468, 14.707], [5.375, 5.837, 10.977], [8.339, 0.409, 15.16], [-0.108, 0.185, 10.04], [7.125, 2.017, 11.68], [3.457, 1.497, 5.46], [0.252, 9.793, 23.527], [3.756, 2.019, 23.735], [2.016, 8.561, 21.827], [1.924, 0.598, 21.525], [9.078, 0.433, 21.681], [7.255, 0.547, 25.116], [4.041, 0.847, 20.123], [7.251, 9.793, 23.529], [9.975, 2.425, 13.455], [1.998, 9.201, 18.178], [4.067, 3.643, 19.608], [5.503, 6.954, 25.547], [7.303, 4.67, 21.351], [3.754, 0.545, 25.114], [-0.015, 9.624, 18.02], [7.366, 9.722, 21.477], [5.446, 7.347, 19.83], [2.003, 8.384, 24.012], [9.004, 3.137, 24.031], [9.002, 4.511, 25.501], [2.005, 1.697, 25.551], [1.776, 7.244, 18.968], [5.504, 8.384, 24.011], [0.296, 9.931, 21.398], [7.457, 0.77, 16.978], [5.554, 2.158, 19.767], [9.089, 7.185, 20.334], [3.917, 4.743, 21.324], [3.573, 9.782, 21.396], [7.253, 5.803, 25.126], [3.753, 5.804, 25.125], [8.262, 6.004, 15.868], [9.003, 6.952, 25.547], [5.502, 9.758, 25.478], [5.528, 6.319, 14.957], [2.001, 4.511, 25.5], [5.504, 3.136, 24.032], [3.363, 6.281, 20.096], [10.385, 3.452, 19.772], [5.455, 8.876, 21.885], [0.253, 5.803, 25.124], [2.028, 3.848, 21.704], [3.751, 4.544, 23.546], [0.254, 0.547, 25.115], [9.044, 8.482, 21.928], [8.374, 9.639, 17.57], [4.108, 8.828, 19.617], [0.252, 4.545, 23.545], [5.503, 4.512, 25.5], [7.254, 4.545, 23.545], [0.054, 8.584, 19.865], [0.254, 2.022, 23.736], [9.006, 9.756, 25.48], [2.002, 6.953, 25.545], [2.142, 6.052, 17.467], [3.754, 7.267, 23.73], [0.252, 7.266, 23.728], [9.004, 8.382, 24.012], [8.976, 5.86, 21.837], [8.942, 3.326, 21.904], [2.005, 3.136, 24.031], [9.004, 1.696, 25.553], [7.253, 7.266, 23.729], [7.255, 2.021, 23.737], [5.654, 5.912, 21.312], [5.478, 6.686, 18.055], [0.085, 4.596, 21.394], [5.506, 1.696, 25.554], [2.004, 9.758, 25.48], [0.428, 6.115, 20.104], [0.076, 0.563, 19.515], [3.749, 9.792, 23.527], [2.194, 1.938, 15.752], [7.97, 4.315, 12.894], [8.561, 1.932, 17.969], [0.201, 0.061, 13.712], [2.45, 7.256, 11.604], [0.305, 0.299, 16.315], [6.835, 4.554, 14.966], [7.21, 3.369, 19.783], [0.618, 3.436, 15.798], [9.763, 8.571, 12.716], [1.92, 2.165, 19.758], [8.869, 1.893, 20.167], [7.572, 8.651, 13.051], [3.071, 6.009, 13.932], [3.567, 3.545, 15.382], [0.01, 7.603, 17.574], [2.779, 1.68, 17.73], [8.458, 4.35, 17.775], [5.49, 3.35, 21.819], [7.864, 5.782, 19.588], [1.279, 5.948, 10.266], [0.82, 6.73, 15.51], [7.415, 8.015, 15.675], [3.493, 3.886, 13.346], [4.217, 4.825, 17.398], [5.718, 1.214, 17.978], [6.841, 0.831, 20.515], [2.048, 2.106, 13.31], [3.905, 10.365, 17.96], [7.299, 8.328, 20.005]]}, "run_times": ["melt and quench of 2 cells with the learned potential PET-MAD, 64 runs (174 atoms): 2,757 to 5,370 s each on 4 vCPUs (AMD EPYC, Intel Xeon).", "r²SCAN relaxation, 128 runs (174 atoms): 119 to 1,285 s each on 16 vCPUs (AMD EPYC, Intel Xeon).", "HSE06 single point, 3 runs (174 atoms): 583 to 1,109 s each on 16 vCPUs (AMD EPYC, Intel Xeon)."]}